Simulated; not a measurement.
{"formula": "Zr5NiSb9", "space_group": "P4/n", "property": "orbital make-up of the electronic states", "method": {"name": "r²SCAN, with Löwdin's projections of the states", "program": "our DFT code", "known_error": "In our tests on 61 crystals, our DFT code and VASP agreed within 0.05 eV on a centre and 1 point on a share nine times in ten, but another choice of orbitals often changes a share by 10 to 60% of itself, and typically moves a centre by 0.1 eV, or by 0.3 for an early metal's d and 0.7 for a metal's p."}, "notes": ["Our DFT code projects the states on free atoms' orbitals, made orthogonal by Löwdin's method, and our own script averages over energy, so counts and shares are approximate.", "A shell's centre is the mean energy of the middle 80% of its filled states, over all its element's atoms, and its marks are the means around their 10% and 90% points. Its count includes its share of the bonds, so a formally empty shell has one too.", "Energies are from the Fermi level, and states are counted down to −12 eV, or −17 for Zr 4d, Sb 5s and Sb 5p. A shell may have gaps between its marks, so its centre is a mean and needn't be a level. Weight in a distant band can pull a mark far out, and the centre too.", "Densities of states are of both spins, and are converged to about 5%, except beside narrow peaks and in dips. Those at the Fermi level are averaged over about 0.1 eV, so beside a steep edge they take in its tail.", "The rest of the states lies in shells that aren't named, such as most elements' outer s, or in no orbital, as between the atoms. Most metals' empty p shells aren't projected on, so their neighbours' counts and shares take in part of that weight.", "These states are calculated without spin–orbit coupling, which would split Sb 5p."], "values": {"filled_shells": {"Zr 4d": {"electrons_per_atom": 3.2, "centre_eV": -2.21, "lower_mark_eV": -6.8, "upper_mark_eV": -0.5}, "Ni 3d": {"electrons_per_atom": 9.0, "centre_eV": -1.75, "lower_mark_eV": -3.2, "upper_mark_eV": -0.9}, "Sb 5s": {"electrons_per_atom": 1.6, "centre_eV": -9.53, "lower_mark_eV": -11.6, "upper_mark_eV": -6.0}, "Sb 5p": {"electrons_per_atom": 3.5, "centre_eV": -3.06, "lower_mark_eV": -6.3, "upper_mark_eV": -1.1}}, "states_at_the_fermi_level_per_eV_per_atom": 0.39, "mean_states_per_eV_per_atom_in_ranges_from_the_fermi_level": {"−1.5 to 0 eV": 0.7, "−0.3 to 0 eV": 0.43, "0 to 0.3 eV": 0.41, "0 to 1.5 eV": 0.37}, "shares_at_the_fermi_level_percent": {"Zr 4d": 52, "Sb 5p": 29, "Ni 3d": 9, "Sb 5s": 3, "the rest": 8}, "states_at_the_fermi_level_per_eV_per_atom_of_its_element": {"Zr 4d": 0.61, "Ni 3d": 0.51, "Sb 5s": 0.018, "Sb 5p": 0.19}}, "structure": {"origin_choice": 2, "cell": {"a": 8.866, "c": 8.813}, "sites": [["Zr", "2c", 0.25, 0.25, 0.2561], ["Zr", "8g", 0.047, 0.6471, 0.266], ["Ni", "2a", 0.25, 0.75, 0], ["Sb", "2c", 0.25, 0.25, 0.6092], ["Sb", "8g", 0.023, 0.165, 0.0008], ["Sb", "8g", 0.0511, 0.6515, 0.6166]], "relaxed_in": "r²SCAN", "starting_structure": "a calculated one from the Materials Project"}, "ground_state": {"method": "r²SCAN", "program": "our DFT code", "energy_above_hull_meV_per_atom": 28, "magnetic_order": "none"}, "notes_on_the_results": {"notes": ["Within 1.5 eV of the Fermi level the density of states, per eV and atom and averaged over about 0.1 eV, is highest (1.25) at the lower end of that range. Within 1.5 eV of the Fermi level it is lowest (0.27) at +1.20 eV."]}, "run_times": {"this_property": ["Our DFT code, r²SCAN single point with density of states (30 atoms, 4×4×4 k-mesh, 8×8×8 k-mesh for the density of states): 3.0 min on 16 vCPUs (AMD EPYC)."]}}